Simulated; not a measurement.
{"formula": "Hf7Pt3", "space_group": "P6_3mc", "property": "relaxed structure and formation energy", "method": {"name": "r²SCAN", "program": "dft", "known_error": "On alloys and other crystals with few anions or none in our tests, it missed measured formation enthalpies by 0.05 eV per atom and volumes by 1.5% on average. Its competing phases and elements may have used any of our builds. Put on one zero, their energies agreed within 0.13 meV per atom in nine of ten, but about one magnetic run in fifty ended in another state."}, "notes": ["The values with spin–orbit coupling rest on a further run, with no atom moved. All the others leave it out.", "The hull is built from a list of measured and predicted phases of these elements, in the same method. Most of those were relaxed by a learned potential and then loosely by DFT, which in a few left the potential's cell as it was.", "In our tests the cohesive energies of 22 transition metals missed by 0.4 eV per atom on average, and a compound carries its elements' errors in proportion.", "The states at the Fermi level are averaged over about 0.1 eV.", "A label such as Hf1 counts that element's sites, in the structure's order.", "The formation energy is relative to hcp Hf and fcc Pt.", "Our list of phases has no other structure of this formula, so none was compared."], "structure": {"cell": {"a": 9.153, "c": 5.798}, "sites": [["Hf", "2b", "1/3", "2/3", 0], ["Hf", "6c", 0.1397, 0.8603, 0.1611], ["Hf", "6c", 0.4599, 0.5401, 0.4525], ["Pt", "6c", 0.1881, 0.8119, 0.7204]], "relaxed_in": "r²SCAN", "before_relaxation": {"source": "a calculated one from the Alexandria database", "space_group": "P6_3mc", "cell": {"a": 9.155, "c": 5.817}, "sites": [["Hf", "2b", "1/3", "2/3", 0], ["Hf", "6c", 0.1381, 0.8619, 0.1526], ["Hf", "6c", 0.4592, 0.5408, 0.4404], ["Pt", "6c", 0.1887, 0.8113, 0.7131]]}}, "values": {"formation_energy_eV_per_atom": -0.728, "energy_above_hull_meV_per_atom": 33, "cohesive_energy_eV_per_atom": 6.89, "band_gap_eV": 0.0, "states_at_fermi_level_per_eV_per_atom": 0.9, "unenhanced_sommerfeld_coefficient_mJ_per_K2_per_mol_of_atoms": 2.13, "density_g_per_cm3": 14.49, "volume_Å3_per_atom": 21.03, "magnetic_order": "none", "formation_energy_with_spin_orbit_eV_per_atom": -0.738, "band_gap_with_spin_orbit_eV": 0.0, "states_at_fermi_level_with_spin_orbit_per_eV_per_atom": 0.86, "dimensions_of_bonding": 3, "is_polar": true, "nearest_neighbours_Å": {"Hf–Pt": 2.67}, "neighbours": {"Hf1": "3 Pt at 2.82 Å and 9 Hf (3 at 3.21, 3 at 3.29 and 3 at 3.30 Å)", "Hf2": "4 Pt (1 at 2.67, 2 at 2.70 and 1 at 3.33 Å) and 9 Hf at 3.19 to 3.65 Å", "Hf3": "4 Pt (2 at 2.67 and 2 at 3.21 Å, the nearest two 97° apart) and 10 Hf at 3.16 to 3.48 Å", "Pt": "9 Hf (6 at 2.67 to 2.82 and 3 at 3.21 to 3.33 Å)"}, "shortest_distances_of_other_pairs_Å": {"Pt–Pt": 3.99}, "lowest_mixture_of_other_formulas": [{"formula": "Hf2Pt", "space_group": "Fd-3m", "share_of_atoms": 0.9, "formation_energy_eV_per_atom": -0.846, "structure_is_by_analogy": true}, {"formula": "Hf", "share_of_atoms": 0.1}], "energy_above_that_mixture_meV_per_atom": 33}, "notes_on_the_results": {"notes": ["DFT reaches this structure both by itself and after a learned potential has taken the relaxation's first steps. No distortion of lower symmetry was looked for, except any that an order of spins or orbitals brings, so the crystal may be unstable against one.", "No lower state came from starting with parallel or opposed spins."]}, "run_times": {"relaxation_and_ground_state": ["The learned potential PET-MAD, first guess at the structure, which DFT may not use (20 atoms): 16 s on 4 vCPUs (Intel Xeon).", "r²SCAN single point, 15 runs (20 atoms): from 46 s (96 k-points, light settings) to 5.3 min (96 k-points, spin-polarised, light settings) on 4 vCPUs, summing to 40 min.", "r²SCAN single point, 6 runs (20 atoms): from 29 s to 2.2 min (both of those: 96 k-points, spin-polarised, light settings) on 16 vCPUs, summing to 6.6 min.", "r²SCAN relaxation, 2 runs (20 atoms): 36 s (45 k-points, 5 steps) and 2.8 min (150 k-points, 10 steps) on 4 vCPUs.", "r²SCAN single point with band energies (20 atoms, 175 k-points, bands at 76 k-points): 50 s on 16 vCPUs (AMD EPYC).", "r²SCAN single point with density of states (20 atoms, 80 k-points, 640-point k-mesh for the density of states): 1.9 min on 4 vCPUs (Intel Xeon 6975P-C).", "r²SCAN+SOC single point with density of states (20 atoms, 80 k-points, 640-point k-mesh for the density of states): 7 s on one H100 GPU.", "Together these used 5.1 vCPU-hours and 7 s of an H100."]}}